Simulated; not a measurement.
{"formula": "CsNiCl3", "space_group": "P6_3/mmc", "property": "magnetic ordering temperature, exchange couplings and magnons", "method": {"name": "r²SCAN+U+rVV10 (U = 2.4 eV on Ni) fit to collinear orders' energies, with a classical Monte Carlo", "program": "The DFT code and UppASD 6.0.2", "known_error": "On oxides and fluorides with a U it was mostly too low, and came within a quarter of the measured ordering temperature for 7 of 9 in our first test but only 1 of 11 in a second, where it gave 0.1 to 2 times the measured one, and it was far too high for a ferromagnetic iodide."}, "notes": ["These values belong to the calculated collinear order, which may well not be the real one, and another order would have others.", "The couplings are from the energies of collinear orders, with the relaxed crystal held. 10 runs were made, in cells of up to 20 atoms. The k-meshes have 16 to 64 points.", "The Curie–Weiss temperature is much rougher than an ordering temperature, and can have the wrong sign where couplings compete.", "A coupling's neighbours are the number of such pairs that an atom of its first site has, on average.", "With the same couplings, quantum spins S would have mean-field and Curie–Weiss temperatures (S + 1)/S times as large as these classical ones.", "With a U the couplings and magnons may still be too strong. Classical spins order too low, which can hide that in the temperature.", "The remaining notes are on the crystal's structure and ground state.", "In our tests on five chlorides and bromides, the gap in r²SCAN with a U was up to 1.5 eV too narrow.", "r²SCAN+U+rVV10 can choose the wrong magnetic order, or give one to a crystal that really has none."], "caution": "Some of these results are doubtful; see the notes after them.", "values": {"neel_temperature_K": null, "mean_field_temperature_K": null, "curie_weiss_temperature_K": -18, "model_keeps_the_order": null, "magnon_bandwidth_meV": null, "mean_spins_with_what_they_induce_μB": {"Ni": 2.0}, "chief_couplings": [{"pair": "Ni–Ni", "distance_Å": 2.96, "neighbours": 2, "spins": "opposed", "J_meV": -1.77}, {"pair": "Ni–Ni", "distance_Å": 7.11, "neighbours": 6, "spins": "67% opposed", "J_meV": -0.18}]}, "measured": ["The measured magnetic order is antiferromagnetic, at 2 K (quoted by Kenzelmann et al., arXiv:cond-mat/0112152, 2001).", "The measured Néel temperature is 4.84 K (quoted by Kenzelmann et al., arXiv:cond-mat/0112152, 2001).", "A real order can be non-collinear, or repeat over a longer distance than any of the few arrangements that are calculated.", "Measured: Curie-Weiss temperature -69 K (magnetic susceptibility)."], "structure": {"cell": {"a": 7.114, "c": 5.914}, "sites": [["Cs", "2c", "1/3", "2/3", 0.25], ["Ni", "2a", 0, 0, 0], ["Cl", "6h", 0.845, 0.69, 0.25]], "relaxed_in": "r²SCAN+U+rVV10 (U = 2.4 eV on Ni)", "starting_structure": "a measured one from the Crystallography Open Database"}, "ground_state": {"method": "r²SCAN+U+rVV10", "program": "dft", "energy_above_hull_meV_per_atom": 0, "magnetic_order": "antiferromagnetic"}, "notes_on_the_results": {"notes": ["They are fitted to E = −Σ J e·e over pairs of unit vectors, so a positive J favours parallel spins. There are 3 couplings, out to 7.1 Å, which take in those of longer bonds. Of the couplings, 1 is too small to tell from none, and taken as none. The fit misses the energies by 0.11 meV per spin, where those energies span 4.3 meV per spin. So large a misfit could hide weak couplings that matter, so the results are rough.", "All of one atom's couplings add up to: Ni +3.89 meV. In such a sum each counts as positive where it favours this order. In the model, parallel spins lie 4.3 meV per spin above this order, with the structure held.", "Cooled in UppASD, the model ends in a spiral or canted state, 0.09 meV per spin below this order. That gain is 4.5% of the cooled state's energy. In that state the Ni–Ni pairs at 7.11 Å that are parallel in this order have a mean cosine of −0.50, and the Ni–Ni pairs at 7.11 Å that are opposed in this order have a mean cosine of −0.50. The gain is under twice what the fit misses its own energies by, so it doesn't show which state is really lower.", "In a classical Monte Carlo (UppASD) the cooled state orders at 6.1 K, against 16 K in mean field. Since that state isn't the collinear order that was calculated, neither of its temperatures is given as a value."]}, "run_times": {"this_property": ["r²SCAN+U+rVV10 single point, 9 runs (spin-polarised): from 14 s (10 atoms, 4×4×4 k-mesh) to 36 s (20 atoms, 16 k-points) on 4 vCPUs (AMD EPYC), summing to 3.5 min.", "r²SCAN+U+rVV10 single point (20 atoms, 32 k-points, spin-polarised): 11 s on 16 vCPUs (AMD EPYC).", "UppASD, classical Heisenberg Monte Carlo temperature scan with the model's ground state (4 spins and 16 couplings per cell, supercells of some thousands of spins): 19 s on 16 vCPUs (AMD EPYC).", "Together these used 22 vCPU-minutes."]}}